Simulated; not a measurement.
{"formula": "SrCaZnSb2", "space_group": "Cmc2_1", "property": "piezoelectric response", "method": {"name": "r²SCAN+rVV10, from the Berry phases and stresses of strained cells, the Born charges and the vibrations at Γ, at 0 K, with the response to a field in r²SCAN", "program": "dft", "known_error": "In our tests of r²SCAN on three crystals like wurtzite, d₃₃ was 2 to 20% from the measured one, and a soft crystal's coefficients, or those whose electrons' and atoms' parts largely cancel, can be much further off."}, "notes": ["The coefficients are the independent ones of one domain, in Voigt's notation, with x along a and y in the plane of a and b. e is for a held strain, and d for a free crystal. Both change sign in the inverted crystal.", "The values leave out spin–orbit coupling.", "The remaining notes are on the crystal's structure and ground state.", "With spin–orbit coupling a gap in r²SCAN+rVV10 is usually too narrow, so it needn't be nearer the real one than the gap without."], "caution": "The crystal's structure or ground state is in some doubt; see the notes after the results.", "structure": {"cell": {"a": 4.585, "b": 17.621, "c": 7.234}, "sites": [["Sr", "4a", 0, 0.202, 0], ["Ca", "4a", 0, 0.0168, 0.282], ["Zn", "4a", 0, 0.41, 0.1233], ["Sb", "4a", 0, 0.1629, 0.5261], ["Sb", "4a", 0, 0.4365, 0.5027]], "relaxed_in": "r²SCAN+rVV10", "starting_structure": "a calculated one from the Open Quantum Materials Database"}, "values": {"largest_longitudinal_e_C_per_m2": 0.93, "largest_longitudinal_d_pC_per_N": 21.9, "largest_shear_d_pC_per_N": 27.5, "size_of_hydrostatic_d_pC_per_N": 7.0, "largest_longitudinal_g_mV_m_per_N": 106, "largest_thickness_coupling_k2_percent": 7.8, "largest_shear_thickness_coupling_k2_percent": 9.3, "largest_clamped_film_e31f_C_per_m2": 0.87, "largest_harvesting_figure_GPa": 3.9, "e_C_per_m2": {"e15": 0.1, "e24": 0.23, "e31": 0.26, "e32": 0.55, "e33": -0.93}, "d_pC_per_N": {"d15": 3.0, "d24": 12.3, "d31": 4.4, "d32": 10.5, "d33": -21.9}, "elastic_constants_GPa": {"C11": 99.3, "C12": 35.9, "C13": 25.0, "C22": 78.8, "C23": 19.6, "C33": 57.0, "C44": 18.5, "C55": 32.9, "C66": 42.8}}, "ground_state": {"method": "r²SCAN+rVV10", "program": "dft", "energy_above_hull_meV_per_atom": 0, "magnetic_order": "none"}, "notes_on_the_results": {"notes": ["The longitudinal e is largest in size along c, at −0.93 C/m². Of that, −0.29 comes from the electrons with the atoms held, and −0.64 from the atoms' shifts, to which the vibration at 55 cm⁻¹ (67% Sr, 17% Zn and 13% Sb, by kinetic energy) gives −0.39.", "A plate's most nearly longitudinal thickness vibration has a coupling k² of up to 7.8%, with the plate's normal along c. Along it, the static permittivity with the cell held is 20.2, and the stiffness against stretching is 57 GPa. A shear thickness vibration's k² is up to 9.3%, with the normal along (x, y, z) = (0.00, 0.54, 0.84). Its motion is along (x, y, z) = (0.00, 0.81, −0.59), with an e of 0.63 C/m² in size and a stiffness at zero field of 23.0 GPa. The static permittivity along that normal is 19.2.", "In a film that its substrate holds in the plane, the transverse coefficient e₃₁,f, which is the charge on its faces for a stretch in the plane, is up to 0.87 C/m² in size, with the film's normal along c. With that normal, e₃₁,f is +0.87 C/m² for a stretch along (x, y, z) = (0.00, 1.00, 0.00), against +0.67 for one across that. Of the +0.87, +0.17 comes from the electrons with the atoms held, and +0.70 from the atoms' shifts. The harvesting figure e₃₁,f²/ε is up to 3.9 GPa, with the normal along c, where the film's relative permittivity is 21.9.", "In size, the largest longitudinal d is 21.9 pC/N, along c. The largest voltage coefficient g of a plate with electrodes on its faces, which is d over the free crystal's permittivity, both along its normal, is 106 mV m/N, along c. The largest shear coefficient of any cut is 27.5 pC/N in size, with the field along (x, y, z) = (0.00, 0.54, 0.84), and the shear in a plane that contains the field. The hydrostatic coefficient, which is the polarisation that an equal pressure on all sides gives, is 7.0 pC/N in size. For a field along the polar axis, in whichever sense gives the larger result, the least of the three principal strain coefficients is −10.5 pC/N.", "The remaining notes are on the crystal's structure and ground state.", "In r²SCAN+rVV10, a gap as narrow as this crystal's is often half the real one, or less."]}, "run_times": {"this_property": ["r²SCAN+rVV10 finite-difference Γ-point phonons with their ground state (10 atoms, 160 k-points): 2.6 min on 16 vCPUs (AMD EPYC).", "r²SCAN DFPT permittivity and Born charges with their ground state (10 atoms, 160 k-points, 630-point k-mesh for the density and further k-points of its own for the field's response): 1.7 min on 16 vCPUs (AMD EPYC).", "r²SCAN+rVV10 single point with Berry-phase polarisation, 7 runs (10 atoms, 700 k-points): 26 to 57 s each on 16 vCPUs (AMD EPYC), summing to 4.7 min.", "Together these used 2.4 vCPU-hours."]}}